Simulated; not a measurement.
{"formula": "AgPd(IO3)3", "space_group": "P-1", "property": "relaxed structure and ground state", "method": {"name": "AM05", "program": "VASP 6.6.1", "in_general": "The crystal is relaxed with density functional theory in VASP, a plane-wave PAW code, using AM05, a GGA functional, with spin. DFT starts from a learned potential's guess (PET-MAD or PET-OMat) where that lies near the starting structure, and from the starting structure too where the guess goes far. A few collinear magnetic orders are tried wherever a moment survives, and the relaxation keeps the starting symmetry unless such an order lowers it. All this is at 0 K, for perfectly ordered crystals, without zero-point energy, spin–orbit coupling, a Hubbard U or long-range dispersion forces. VASP gives the energies, forces and stresses, and our own optimiser moves the atoms and the cell, with the stress corrected for the finite cutoff."}, "structure": {"cell": {"a": 7.249, "b": 8.944, "c": 7.862, "alpha": 66.43, "beta": 84.79, "gamma": 91.33}, "sites": [["Ag", "2i", 0.327, 0.0997, 0.1961], ["Pd", "1a", 0, 0, 0], ["Pd", "1b", 0, 0, 0.5], ["I", "2i", 0.2776, 0.7002, 0.6972], ["I", "2i", 0.2577, 0.243, 0.6113], ["I", "2i", 0.2974, 0.7236, 0.1841], ["O", "2i", 0.0696, 0.223, 0.8035], ["O", "2i", 0.2141, 0.915, 0.6427], ["O", "2i", 0.0924, 0.2273, 0.4469], ["O", "2i", 0.2388, 0.6269, -0.0496], ["O", "2i", 0.2621, 0.935, 0.0081], ["O", "2i", 0.2795, 0.4614, 0.5151], ["O", "2i", 0.3325, 0.8115, 0.3592], ["O", "2i", 0.4563, 0.2744, 0.8843], ["O", "2i", 0.5298, 0.743, 0.6707]], "relaxed_in": "AM05", "starting_structure": "a measured one from the Crystallography Open Database", "before_relaxation": {"space_group": "P-1", "cell": {"a": 7.315, "b": 7.991, "c": 8.575, "alpha": 63.75, "beta": 76.59, "gamma": 82.27}, "sites": [["Ag", "2i", 0.3167, 0.1786, 0.1575], ["Pd", "1a", 0, 0, 0], ["Pd", "1b", 0, 0, 0.5], ["I", "2i", 0.2465, 0.644, 0.768], ["I", "2i", 0.2798, 0.2091, 0.603], ["I", "2i", 0.3058, 0.7156, 0.2144], ["O", "2i", 0.0791, 0.2238, 0.7721], ["O", "2i", 0.0894, 0.8586, 0.731], ["O", "2i", 0.1405, 0.2263, 0.4422], ["O", "2i", 0.2136, 0.5601, 0.0035], ["O", "2i", 0.2738, 0.9311, 0.0134], ["O", "2i", 0.3214, 0.4513, 0.5092], ["O", "2i", 0.325, 0.8335, 0.3455], ["O", "2i", 0.4461, 0.3266, 0.8576], ["O", "2i", 0.4625, 0.7641, 0.6871]]}}, "values": {"volume_Å3_per_atom": 16.58, "density_g_per_cm3": 5.29, "band_gap_eV": 1.53, "least_direct_gap_eV": 1.58, "magnetic_order": "none"}, "measured": ["The calculation began from the structure of COD 4316839 (Sun et al., Inorganic Chemistry, 2010, doi:10.1021/ic101370v)."], "notes_on_the_results": {"notes": ["Relaxed AgPd(IO₃)₃: space group P-1, 28 atoms in the primitive cell, 16.58 Å³ per atom, 5.29 g/cm³", "Neighbours: Ag has 4 O at 2.34 to 2.53 Å and 1 Pd at 3.05 Å [AgO₄, all to one side, with angles of 65 to 164°]. Pd1 has 4 O (2 at 1.99 and 2 at 2.00 Å) [PdO₄ square, angles 87 to 93°]. Pd2 has 4 O (2 at 1.98 and 2 at 1.99 Å) and 2 Ag at 3.05 Å [PdO₄ square]. I1 and I3 have 4 O (3 at 1.81 to 1.88 and 1 at 2.39 to 2.43 Å) [IO₃ trigonal pyramid]. I2 has 3 O (1 at 1.79, 1 at 1.88 and 1 at 1.89 Å) [IO₃ trigonal pyramid]. O1, O2 and O3 have 1 I at 1.87 to 1.89 Å and 1 Pd at 1.98 to 1.99 Å (I–O–Pd 114 to 120°). O4 has 2 I at 1.82 and 2.39 Å (138° apart). O5 has 1 I at 1.88 Å, 1 Pd at 2.00 Å (I–O–Pd 116°) and 1 Ag at 2.53 Å. O6 has 1 I at 1.79 Å. O7 has 2 I at 1.87 and 2.43 Å and 1 Ag at 2.38 Å. O8 and O9 have 1 I at 1.81 to 1.83 Å and 1 Ag at 2.34 to 2.40 Å (I–O–Ag 120 to 123°). The shortest Pd–Pd distance is 3.93 Å.", "The strongest bonds, judged by their lengths, form layers, and the shortest contact between those is I–O at 2.71 Å.", "DFT ends in this structure from a learned potential's guess, which lay near the starting structure.", "Elemental O couldn't be calculated in AM05, so there is no formation energy.", "Magnetism: no moments survive from a start with parallel spins.", "Band gap (AM05): 1.53 eV, indirect, from Γ to the zone-boundary point k = (0.5, 0, 0). The least direct gap is 1.58 eV, at the zone-boundary point k = (0.5, 0, 0). Here k is in the reciprocal axes of the conventional cell."]}, "run_times": {"this_calculation": ["The learned potential PET-MAD, first guess at the structure, which DFT may not use (28 atoms): 18 s on 4 vCPUs (Intel Xeon).", "VASP, AM05 single point (28 atoms, 12 k-points, spin-polarised, light settings): 15 min on 32 vCPUs (AMD EPYC).", "The learned potential PET-OMat, finite-difference Hessian to precondition DFT's relaxation, 4 runs (28 atoms): 12 to 18 s each on 4 vCPUs, summing to 61 s.", "VASP, AM05 relaxation, unconverged (28 atoms, 12 k-points, 26 steps): 71 min on 32 vCPUs (Intel Xeon).", "VASP, AM05 relaxation, 3 runs (28 atoms, 3 steps): from 25 min (12 k-points) to 65 min (48 k-points) on 32 vCPUs, summing to 1.9 h.", "VASP, AM05 single point with band energies (28 atoms, 24 k-points, bands at 136 k-points): 33 min on 32 vCPUs (AMD EPYC).", "Together these used 125 vCPU-hours."]}}